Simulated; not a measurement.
{"formula": "CsAsTeO6", "space_group": "P312", "property": "electric field gradients and quadrupole couplings", "method": {"name": "r²SCAN", "program": "dft", "known_error": "In our tests on 74 crystals, 83 quadrupole couplings of various elements lay typically 10% from the measured ones, and within 25% four times in five, though small ones can be far off."}, "notes": ["The gradients are for atoms at rest. Vzz is the tensor's principal value of largest size. A coupling is the size of eQVzz/h, for the isotope's tabulated quadrupole moment Q (Stone, IAEA, INDC(NDS)-0833, 2021).", "Spin–orbit coupling is left out, which can move the gradients at and beside Te. In our tests it moved some heavy elements' by next to nothing, and Bi's in Bi₂Se₃ by over half.", "The remaining notes are on the crystal's structure and ground state.", "The gap in r²SCAN is typically 20 to 30% too narrow, by our tests."], "caution": "Some of these results are doubtful; see the notes after them.", "values": {"sites": {"Cs": {"Vzz_1e21_V_per_m2": -17.2, "asymmetry": 0.0, "isotope": "133Cs", "quadrupole_coupling_size_MHz": 1.43, "highest_NQR_line_MHz": 0.306}, "As": {"Vzz_1e21_V_per_m2": 1.0, "asymmetry": 0.0, "Vzz_axis": "along c", "isotope": "75As", "quadrupole_coupling_size_MHz": 7.56, "highest_NQR_line_MHz": 3.78}, "Te": {"Vzz_1e21_V_per_m2": 4.0, "asymmetry": 0.0}, "O": {"Vzz_1e21_V_per_m2": 11.8, "asymmetry": 0.95, "isotope": "17O", "quadrupole_coupling_size_MHz": 7.3, "highest_NQR_line_MHz": 1.95}}}, "structure": {"cell": {"a": 5.029, "c": 6.883}, "sites": [["Cs", "1a", 0, 0, 0], ["As", "1d", "1/3", "2/3", 0.5], ["Te", "1f", "2/3", "1/3", 0.5], ["O", "6l", 0.0131, 0.3902, 0.6551]], "relaxed_in": "r²SCAN", "starting_structure": "a calculated one from the Alexandria database"}, "ground_state": {"method": "r²SCAN", "program": "dft", "energy_above_hull_meV_per_atom": 0, "magnetic_order": "none"}, "notes_on_the_results": {"notes": ["By Löwdin's projections, As's p orbital along the axis of Vzz holds 0.65 electrons, and the two across it 0.67 each on average. These counts move charge from anions to cations, so they compare only between sites with like neighbours, and to about 0.03 electron. In our tests an imbalance of under 0.2 electron followed the gradient poorly.", "Where the asymmetry is near 1, Vzz's sign and axis say little."]}, "run_times": {"this_property": ["r²SCAN single point with electric field gradients (9 atoms, 294 k-points): 19 s on 4 vCPUs (Intel Xeon).", "r²SCAN single point (9 atoms, 294 k-points): 25 s on 4 vCPUs (Intel Xeon).", "Together these used 2.9 vCPU-minutes."]}}